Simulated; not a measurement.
{"formula": "Fe2Pd2Pt", "space_group": "Immm", "property": "orbital make-up of the electronic states", "method": {"name": "r²SCAN, with Löwdin's projections of the states", "program": "our DFT code", "known_error": "In our tests on 61 crystals, our DFT code and VASP agreed within 0.05 eV on a centre and 1 point on a share nine times in ten, but another choice of orbitals often changes a share by 10 to 60% of itself, and typically moves a centre by 0.1 eV, or by 0.3 for an early metal's d and 0.7 for a metal's p."}, "notes": ["Our DFT code projects the states on free atoms' orbitals, made orthogonal by Löwdin's method, and our own script averages over energy, so counts and shares are approximate.", "A shell's centre is the mean energy of the middle 80% of its filled states, over all its element's atoms, and its marks are the means around their 10% and 90% points. Its count includes its share of the bonds, so a formally empty shell has one too.", "Energies are from the Fermi level, and states are counted down to −12 eV. A shell may have gaps between its marks, so its centre is a mean and needn't be a level. Weight in a distant band can pull a mark far out, and the centre too.", "Densities of states are of both spins, and are converged to about 5%, except beside narrow peaks and in dips. Those at the Fermi level are averaged over about 0.1 eV, so beside a steep edge they take in its tail.", "The rest of the states lies in shells that aren't named, such as most elements' outer s, or in no orbital, as between the atoms. Most metals' empty p shells aren't projected on, so their neighbours' counts and shares take in part of that weight.", "These states are calculated without spin–orbit coupling, which would split Pt 5d.", "The remaining notes are on the crystal's structure and ground state.", "r²SCAN puts the magnetic metals Cr, Fe and Co too low in energy beside many of their compounds, so one that has been made can seem unstable, most of all where that element is among its competing phases.", "r²SCAN can give a metal moments that are too large, or that the real one lacks, and can choose the wrong order."], "values": {"filled_shells": {"Fe 3d": {"electrons_per_atom": 6.5, "centre_eV": -3.59, "lower_mark_eV": -5.6, "upper_mark_eV": -0.9}, "Pd 4d": {"electrons_per_atom": 9.3, "centre_eV": -3.19, "lower_mark_eV": -5.3, "upper_mark_eV": -1.2}, "Pt 5d": {"electrons_per_atom": 9.1, "centre_eV": -3.73, "lower_mark_eV": -5.9, "upper_mark_eV": -1.4}}, "states_at_the_fermi_level_per_eV_per_atom": 0.62, "mean_states_per_eV_per_atom_in_ranges_from_the_fermi_level": {"−1.5 to 0 eV": 0.9, "−0.3 to 0 eV": 0.63, "0 to 0.3 eV": 0.69, "0 to 1.5 eV": 0.91}, "shares_at_the_fermi_level_percent": {"Fe 3d": 52, "Pd 4d": 20, "Pt 5d": 8, "the rest": 20}, "states_at_the_fermi_level_per_eV_per_atom_of_its_element": {"Fe 3d": 0.81, "Pd 4d": 0.31, "Pt 5d": 0.26}}, "structure": {"cell": {"a": 2.747, "b": 3.642, "c": 14.084}, "sites": [["Fe", "4i", 0, 0, 0.3977], ["Pd", "4i", 0, 0, 0.1954], ["Pt", "2a", 0, 0, 0]], "relaxed_in": "r²SCAN", "starting_structure": "a calculated one from the Alexandria database"}, "ground_state": {"method": "r²SCAN", "program": "our DFT code", "energy_above_hull_meV_per_atom": 13, "magnetic_order": "ferromagnetic"}, "notes_on_the_results": {"notes": ["Within 1.5 eV of the Fermi level the density of states, per eV and atom and averaged over about 0.1 eV, is highest (1.52) at −1.25 eV. Within 1.5 eV of the Fermi level it is lowest (0.60) at −0.75 eV."]}, "run_times": {"this_property": ["Our DFT code, r²SCAN single point with density of states (5 atoms, 13×13×13 k-mesh, 24×24×24 k-mesh for the density of states, spin-polarised): 80 s on 16 vCPUs (AMD EPYC)."]}}